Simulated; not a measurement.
{"formula": "CaEu2MoO6", "space_group": "P2_1/c", "property": "band gap", "method": {"name": "HSE06, without phonons or spin–orbit coupling", "program": "our DFT code", "known_error": "In our tests on three rock-salt chalcogenides of divalent europium, HSE06's gap was 1 to 1.5 eV narrower than the measured one, and we have no test on its other compounds."}, "notes": ["The least direct gap is taken within one spin.", "With divalent europium this gap depends on the code: VASP's is usually about 0.3 eV narrower than our DFT code's.", "HSE06 with spin–orbit coupling isn't set up here for magnets.", "Coordinates of k are in the reciprocal axes of the conventional cell.", "The remaining notes are on the crystal's structure and ground state.", "r²SCAN can make the volume of a compound of divalent Eu 5% too small.", "r²SCAN can give a metal moments that are too large, or that the real one lacks, and can choose the wrong order."], "caution": "Some of these results are doubtful; see the notes after them.", "structure": {"cell": {"a": 5.641, "b": 5.881, "c": 9.859, "beta": 124.76}, "sites": [["Ca", "2a", 0, 0, 0], ["Eu", "4e", 0.2652, 0.0589, 0.7487], ["Mo", "2d", 0.5, 0, 0.5], ["O", "4e", 0.1652, 0.0401, 0.2714], ["O", "4e", 0.2681, 0.6804, 0.0497], ["O", "4e", 0.3878, 0.2235, 0.0622]], "relaxed_in": "r²SCAN", "starting_structure": "a guess, made by putting other elements into another crystal's structure, and relaxing or resizing it with learned potentials"}, "values": {"band_gap_eV": 0.19, "gap_type": "indirect", "valence_top_at": "Γ", "conduction_bottom_at": "zone-boundary point k = (0.5, 0.5, −0.5)", "least_direct_gap_eV": 0.24, "least_direct_gap_at": "Γ", "band_gap_with_spin_orbit_eV": null}, "ground_state": {"method": "r²SCAN", "program": "our DFT code", "energy_above_hull_meV_per_atom": 0, "band_gap_eV": 0.0, "magnetic_order": "ferromagnetic"}, "notes_on_the_results": {"notes": ["Both edges belong to the majority spin.", "HSE06 can hold up moments and open a false gap in a compound of a 4d or 5d metal that is really a metal, as many ruthenates and molybdates are.", "The remaining notes are on the crystal's structure and ground state.", "r²SCAN puts europium's filled 4f states too high, which often closes a gap, and then makes its magnetic order unreliable. In that functional the crystal's electrons nearly fill whole bands, so the real one may well be a semiconductor."]}, "run_times": {"this_property": ["Our DFT code, HSE06 single point with band energies, 3 runs (20 atoms, 60 k-points, spin-polarised): from 23 min to 39 min (both of those: bands at 7 k-points) on 16 vCPUs, summing to 84 min.", "Our DFT code, PBEsol+U single point (20 atoms, 12 k-points, spin-polarised): 14 s on 4 vCPUs (AMD EPYC).", "Our DFT code, PBEsol+U search for the lowest filling of the orbitals (20 atoms, 12 k-points, spin-polarised, light settings): 53 s on 4 vCPUs (AMD EPYC).", "Our DFT code, PBEsol+U single point (20 atoms, 12 k-points, spin-polarised): 8 s on 4 vCPUs (AMD EPYC).", "Together these used 23 vCPU-hours."]}}